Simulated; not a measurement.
{"property": "capture of carriers at a defect's level", "host": "wurtzite AlN", "formula": "AlN", "space_group": "P6_3mc", "defect": "B on a site of Al next to B on a site of Al", "symbol": "B_Al–B_Al", "level": "(-1/-2)", "method": "Every value is calculated by DFT, and not measured, in our plane-wave PAW DFT code. Each is under its method's name: the screened hybrid HSE06; DD-r²SCAN, which is r²SCAN with a share of 1/ε∞ = 0.236 of unscreened exact exchange; the middle-range hybrid HISS; or plain r²SCAN, whose gap is too narrow. The cell has 160 sites, on r²SCAN's lattice, with one mean-value k-point and smooth cutoffs centred on 480 eV (HSE06 and HISS) and 510 eV (DD-r²SCAN and r²SCAN). Each charge's start came from a search of many sites, shapes and spins in r²SCAN and HSE06, on an earlier build. HSE06 relaxed those starts. To find two states that a downhill path joins, one charge's structure is then given the other charge and relaxed. Each method relaxed both states at those spins, and followed each along the line through the minima, with closed shells kept unpolarised. Lower electronic states were searched for at both minima's structures, and not at the other points. The points take a looser SCF tolerance than the default, which moved a test's energy by under 0.2 meV. Where the carrier leaves its orbital on the defect, the difference of the two curves is extended as a straight line. Levels have Kumagai and Oba's correction (Phys. Rev. B 89, 195205), and count from that method's own band edges. The ions beyond the cell are added, as a second vibration that a point charge displaces, to the relaxation energies, Huang–Rhys factors, light, barriers and cross-sections. Cross-sections follow Alkauskas, Yan and Van de Walle (Phys. Rev. B 90, 075202), on each method's anharmonic curves. All take HSE06's electron–phonon coupling with the bands within 26 meV of the edge, uncorrected for the cell's charge, and a point charge's Sommerfeld factor at HSE06's harmonic mean mass. That analysis is by our own code. There is no spin–orbit coupling, dispersion term, vibrational entropy or narrowing of the gap by vibrations.", "lab_check": {"result": "This kind missed most of the marks that were set before it was compared with measurements. Only its levels passed. The figures are HSE06's, mostly for Si, Ge and GaN, and no gate oxide or silicon nitride was checked.", "levels": "Passed in HSE06 and DD-r²SCAN, and missed in the other two. 55 of 57 were found, and missed by 0.13 eV on average (10% of the gap), and by up to 0.67. DD-r²SCAN's missed by 0.13, HISS's by 0.18 and r²SCAN's by 0.28. Differences within a host missed by 0.14 eV, which is 90% of their mean size, though those over 0.2 eV had the right sign in 93% of pairs. The only three in oxides (Ga₂O₃ and ZnO) were all about 0.4 eV too shallow (34 to 71% of their depth). HSE06's gaps of GaN and AlN are 8% too narrow, and the other hybrids' 5 to 16% too wide. Oxides' gaps may be further off.", "relaxation_energies": "Missed. 20 were too large by 0.17 eV on average (53% of the measured mean), as an offset and not a factor, and the other hybrids' were larger still. In GaN about 0.07 eV of that comes from how the measured ones are defined. Changes within a host were good to 28%, and those over 0.1 eV had the right sign in 96% of pairs. Ten phonon energies were 37% too low, largely as they leave out the ions beyond the cell.", "light": "Missed. All 16 energies were too low, by 0.45 eV on average (17%; DD-r²SCAN's missed by 12% and HISS's by 11%) and by up to 1.3 in ZnO, though changes over 0.2 eV within a host all had the right sign. Ten widths in GaN were within 11% on average, but their order was unreliable.", "cross_sections": "Missed badly. 30 of 44 got a value. The 16 that release under three times their relaxation energy were off by a median factor of 10, and by up to 10⁵. The other 14 were off by a median factor of about 6,000, and by up to 10¹⁰ or more, nearly all too low, as were all 7 at attractive centres.", "barriers": "Missed. The cross-sections' own had a value for only 11, which missed by 0.02 eV on average, or as much as their size. Of the 16 classical barriers on the curves, 8 were under 0.1 eV, and the rest were 0.12 to 2.3 eV. So a high barrier or a small cross-section here doesn't show that the real capture is slow."}, "known_error": "A random sample, of 69 levels of 25 defects, was repeated in HSE06 in a cell about twice as large, at one k-point. In gaps over 2 eV the levels moved by 0.3% of the gap on average, the relaxation energies by 1.5% of their mean and the barriers by 5% of theirs. In narrower gaps those were 1.3%, 7% and 27%, the last mostly in a few cases. Cross-sections typically moved under twofold, but at worst by over 10⁵ (in Ge). By the later, fuller set of those repeats, about one in nine distances between the minima, and one in seven Huang–Rhys factors, moved by 10% or more. Searching 26 crossings in all coordinates changed their barriers by about 20% of their mean, and lowered 5 by over 0.1 eV. In a small cell, VASP's HSE06 repeated 172 sums of the two relaxation energies to 0.3% of their mean in the wider gaps, and to 0.5% in the narrower. In one more it ended in another electronic state, and was 55% higher. A barrier that rests on an extended curve is rough. Searching 61 defects again, with three times the random moves, found a lower state at 7 of their 183 stable charges (4%).", "definitions": "Q is the mass-weighted distance along the straight line from the higher charge's minimum (x = 0) to the lower's (x = 1). A charge's relaxation energy is its energy at the other's structure above its own minimum. Its phonon energy is from the cell's curvature along Q about that minimum, and its Huang–Rhys factor counts the phonons in its relaxation. A barrier on the curves is the least classical energy at which the two states meet, with the carrier at its band's edge. Tunnelling or a crossing off the line can make a real activation energy far lower, and a repulsive centre's field adds to it. Marcus's is (released − λ)²/4λ, for the mean relaxation energy λ, where the two are within twofold. A capture is inverted if it releases more than the final charge's relaxation energy. Light's energies are vertical ones, between the level and that band's edge. They're given where they lie in the gap and both charges keep the carrier on the defect, and don't show that it glows. A width is at half height, for a Gaussian. It takes one vibration along the line for all those in the cell, and so is narrower than they would give wherever soft and stiff ones both take part. A cross-section is for direct capture by many phonons alone, into one final structure, and is the coefficient over √(3kT/m), with the density-of-states mass. It leaves out capture through excited or hydrogen-like states, other vibrations, Auger capture and light, so a real one can be far larger. The carrier is taken to be in its band, though many oxides trap holes by themselves. A host's atom between the sites, with an empty site beside it, has sometimes just swung aside by about 1 Å, with its bonds whole. A small v is a vacancy.", "notes_with_values_in_HSE06_unless_they_name_another_method": ["Some of these results are doubtful; see the notes after them."], "band_gap_eV": {"HSE06": 5.59, "DD-r²SCAN": 6.65, "HISS": 6.62, "r²SCAN": 4.91}, "level_above_valence_band_eV": {"HSE06": 5.5, "DD-r²SCAN": 6.14, "HISS": 6.1, "r²SCAN": 5.0}, "distance_between_the_minima_u½Å": {"HSE06": 1.51, "DD-r²SCAN": 1.5, "HISS": 1.52, "r²SCAN": 1.5}, "longest_move_of_an_atom_Å": {"HSE06": 0.18, "DD-r²SCAN": 0.18, "HISS": 0.17, "r²SCAN": 0.18}, "part_of_each_relaxation_energy_from_ions_beyond_the_cell_eV": 0.2, "states": [{"charge": -1, "net_spin_μB": 1, "structure_in_HSE06": "One B lies 0.74 Å from a 4-fold site of Al, with 3 N at 1.58 to 1.59 Å. One B lies on a 4-fold site of Al, with 4 N at 1.52 to 1.72 Å. Those two atoms are 3.79 Å apart.", "relaxation_energy_eV": {"HSE06": 1.41, "DD-r²SCAN": 1.5, "HISS": 1.55, "r²SCAN": 1.4}, "phonon_energy_meV": {"HSE06": 60, "DD-r²SCAN": 64, "HISS": 64, "r²SCAN": 61}, "Huang_Rhys_factor": {"HSE06": 22.0, "DD-r²SCAN": 22.0, "HISS": 23.0, "r²SCAN": 22.0}}, {"charge": -2, "net_spin_μB": 0, "structure_in_HSE06": "One B lies 0.92 Å from a 4-fold site of Al, with 3 N at 1.65 to 1.66 Å and 2 Al at 2.20 to 2.21 Å. One B lies on a 4-fold site of Al, with 4 N at 1.52 to 1.72 Å. Those two atoms are 3.96 Å apart.", "relaxation_energy_eV": {"HSE06": 1.15, "DD-r²SCAN": 1.26, "HISS": 1.31, "r²SCAN": 1.11}, "phonon_energy_meV": {"HSE06": 71, "DD-r²SCAN": 73, "HISS": 74, "r²SCAN": 70}, "Huang_Rhys_factor": {"HSE06": 15.0, "DD-r²SCAN": 16.0, "HISS": 17.0, "r²SCAN": 15.0}}], "electron_capture": {"reaction": "B_Al–B_Al(-1) + e⁻ → B_Al–B_Al(-2)", "centre": "repulsive", "energy_released_eV": {"HSE06": 0.09, "DD-r²SCAN": 0.5, "HISS": 0.51, "r²SCAN": -0.09}, "Marcus's_barrier_eV": {"HSE06": 0.27, "DD-r²SCAN": 0.14, "HISS": 0.15, "r²SCAN": 0.36}, "absorbed_light_that_frees_the_carrier_eV": {"HSE06": 1.5, "DD-r²SCAN": 2.0, "HISS": 2.06, "r²SCAN": 1.31}, "direct_multiphonon_cross_section_at_300_K_cm²": {"HSE06": 1.3e-20, "DD-r²SCAN": 3.6e-18, "HISS": 2.7e-18, "r²SCAN": 3.2e-22}, "its_range_among_the_hybrids_in_decades": 2.4, "in_HSE06": {"coupling_eV_per_u½Å": 0.14, "coupling_taken_at": "B_Al–B_Al(-2)", "Sommerfeld_factor_at_300_K": 0.0077, "coefficient_at_300_K_cm³_per_s": 2.8e-13, "cross_section_cm²": {"150 K": 1.6e-22, "450 K": 2.2e-19}, "its_activation_energy_near_300_K_eV": 0.19}}, "hole_capture": {"reaction": "B_Al–B_Al(-2) + h⁺ → B_Al–B_Al(-1)", "centre": "attractive", "energy_released_eV": {"HSE06": 5.5, "DD-r²SCAN": 6.14, "HISS": 6.1, "r²SCAN": 5.0}, "barrier_rests_on_an_extended_curve_in": "HSE06, DD-r²SCAN, HISS and r²SCAN", "barrier_on_the_curves_eV": {"HSE06": "over 2.5", "DD-r²SCAN": "over 2.5", "HISS": "over 2.5", "r²SCAN": "over 2.5"}, "Marcus's_barrier_eV": {"HSE06": "over 2.5", "DD-r²SCAN": "over 2.5", "HISS": "over 2.5", "r²SCAN": "over 2.5"}, "emitted_light_eV": {"HSE06": 4.09, "DD-r²SCAN": 4.64, "HISS": 4.55, "r²SCAN": 3.6}, "its_width_at_0_K_eV": {"HSE06": 0.78, "DD-r²SCAN": 0.81, "HISS": 0.82, "r²SCAN": 0.78}, "doubts_on_the_cross_section": "In HSE06 the capture releases over three times its relaxation energy, where one vibration gives far too little, and other routes usually take over. An attractive centre often captures much faster through its hydrogen-like states.", "direct_multiphonon_cross_section_at_300_K_cm²": {"HSE06": "under 1e-24", "DD-r²SCAN": "under 1e-24", "HISS": "under 1e-24", "r²SCAN": "under 1e-24"}, "in_HSE06": {"coupling_eV_per_u½Å": 0.027, "coupling_taken_at": "B_Al–B_Al(-1)", "Sommerfeld_factor_at_300_K": 32.0}}, "agreement_between_methods": {"the_level_lies": {"in the gap's upper half": "HSE06, DD-r²SCAN and HISS", "outside the gap": "r²SCAN"}, "the_lower_barrier_on_the_curves_is": {"the electron's": "HSE06, DD-r²SCAN, HISS and r²SCAN"}, "the_electron's_capture_is": {"not inverted": "HSE06, DD-r²SCAN, HISS and r²SCAN"}, "the_hole's_capture_is": {"inverted": "HSE06, DD-r²SCAN, HISS and r²SCAN"}, "range_of_λ_among_the_hybrids_as_percent_of_its_mean": 11}, "atoms_in_HSE06": {"orbital_that_takes_the_carrier": "By Löwdin's projections at x = 0.5 and one k-point, which can make like atoms differ, it has 42% on B1 (mostly p), 8% on Al1 (mostly p), 8% on Al2 (mostly p), 5% on N4 (mostly p) and 5% on N2 (mostly p), and 3% on the half of the atoms that is furthest from the defect.", "bonds_and_near_distances_that_change_most_Å_from_-1_to_-2": ["Al1–B1 2.467 → 2.197", "Al2–B1 2.473 → 2.206", "Al1–N9 1.937 → 2.049", "N10–Al2 1.934 → 2.046", "N3–B1 1.589 → 1.664", "N4–B1 1.591 → 1.659"], "columns": "atom | place at x = 0, in Å from the defect's middle | move to x = 1, in Å | moments at x = 0 and 1, in μB | Bader charges likewise", "nearest_atoms": ["B1 | -1.88 0.21 0.12 | -0.15 0.09 0.03 | 0.33 0.00 | 1.64 0.78", "B2 | 1.88 -0.21 -0.12 | 0.01 0.00 0.00 | 0.00 0.00 | 2.18 2.18", "N1 | 0.72 -1.03 -0.66 | 0.03 -0.01 -0.01 | 0.00 0.00 | -2.35 -2.36", "N2 | -1.33 1.49 -0.64 | 0.05 0.02 -0.04 | 0.07 0.00 | -2.45 -2.41", "N3 | -1.37 -0.08 1.60 | 0.01 0.00 0.03 | 0.05 0.00 | -2.43 -2.41", "N4 | -2.70 -0.92 -0.64 | 0.02 -0.06 -0.04 | 0.07 0.00 | -2.45 -2.40", "N5 | 1.86 -0.14 1.57 | 0.00 0.00 0.00 | 0.00 0.00 | -2.40 -2.40", "N6 | 3.33 -0.94 -0.63 | 0.02 0.00 0.00 | 0.00 0.00 | -2.39 -2.39", "N7 | 1.86 1.43 -0.65 | 0.01 0.00 0.00 | 0.00 0.00 | -2.38 -2.39", "Al1 | -4.32 -0.07 -0.07 | 0.12 0.08 0.04 | 0.09 0.00 | 2.47 2.46", "Al2 | -2.86 2.47 -0.07 | -0.01 -0.14 0.04 | 0.08 0.00 | 2.47 2.46", "N8 | -4.44 1.70 -0.74 | -0.06 0.04 -0.06 | 0.03 0.00 | -2.51 -2.50", "N9 | -5.90 -1.01 -0.69 | 0.03 0.02 0.02 | 0.00 0.00 | -2.48 -2.47", "N10 | -2.82 4.30 -0.70 | -0.01 -0.03 0.02 | 0.00 0.00 | -2.48 -2.47"]}, "curves_in_HSE06": {"columns": "x | Q in u½Å | the cell's energy in eV above its own minimum, of B_Al–B_Al(-1) | of B_Al–B_Al(-2). Brackets mark a point that the curve leaves out, as one charge's electrons are changing their state there or before it, and a dash one that wasn't obtained.", "points": ["-2.04 | -3.07 | 2.769 | –", "-1.42 | -2.15 | 1.368 | –", "-0.83 | -1.26 | 0.541 | (1.986)", "-0.36 | -0.54 | 0.116 | (1.451)", "0.00 | 0.00 | 0.000 | 0.947", "0.25 | 0.38 | 0.066 | 0.595", "0.50 | 0.75 | 0.278 | 0.291", "0.75 | 1.13 | 0.654 | 0.079", "1.00 | 1.51 | 1.209 | 0.000", "1.34 | 2.02 | 2.266 | 0.171", "1.63 | 2.45 | 3.453 | 0.623", "1.92 | 2.89 | (4.893) | 1.422", "2.21 | 3.33 | – | 2.624"]}, "host_crystal": {"primitive_cell_Å": ["3.1071 0.0000 0.0000", "-1.5536 2.6908 0.0000", "0.0000 0.0000 4.9789"], "supercell_matrix": [[-4, 0, 0], [1, -2, 2], [2, 5, 0]], "nearest_image_Å": 12.4, "means_over_directions_in_r²SCAN": {"optical_permittivity": 4.24, "static_permittivity": 8.23, "mean_longitudinal_optical_phonon_meV": 113}, "masses_of_one_band_and_valley_in_HSE06": {"electron": {"density_of_states": 0.3, "harmonic_mean": 0.3}, "hole": {"density_of_states": 1.6, "harmonic_mean": 0.64}}}, "notes_on_the_results": {"notes_with_values_in_HSE06_unless_they_name_another_method": ["B_Al–B_Al(-1) is never the lowest charge (a negative U), by at least 0.40 eV: 0 and -2 are equal at 5.11 eV from the valence band's edge.", "This B_Al–B_Al(-2) lies 0.79 eV above the lowest that was found at that charge, and so is metastable. The level between the two charges' lowest states is at 4.71 eV from the valence band's edge.", "In r²SCAN the level lies outside the gap, so one of the two charges would give up its carrier to a band."]}, "run_times": ["HSE06 relaxation and search for lower electronic states in our DFT code, 4 runs (160 atoms): 17 to 27 s each on one H100.", "HSE06 in our DFT code: both charges' relaxations, the points of both curves, and the searches for lower electronic states (160 atoms): 105 s on one H100.", "HSE06 relaxation of the perfect supercell, and band edges in the primitive cell, in our DFT code (160 atoms): 16 s on one H200.", "HSE06 electron–phonon couplings with the band edges in our DFT code (160 atoms): 85 s on one H100.", "DD-r²SCAN in our DFT code: both charges' relaxations, the points of both curves, and the searches for lower electronic states (160 atoms): 134 s on one H100.", "DD-r²SCAN relaxation of the perfect supercell, and band edges in the primitive cell, in our DFT code (160 atoms): 17 s on one H200.", "HISS in our DFT code: both charges' relaxations, the points of both curves, and the searches for lower electronic states (160 atoms): 143 s on one H100.", "HISS relaxation of the perfect supercell, and band edges in the primitive cell, in our DFT code (160 atoms): 34 s on one H200.", "r²SCAN in our DFT code: both charges' relaxations, the points of both curves, and the searches for lower electronic states (160 atoms): 352 s on 32 vCPUs (Intel Xeon 6975P-C).", "r²SCAN relaxation of the perfect supercell, and band edges in the primitive cell, in our DFT code (160 atoms): 12 s on one H200."]}